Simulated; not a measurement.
{"formula": "SrInAsO", "space_group": "P6_3mc", "property": "large polarons", "method": {"name": "r²SCAN, by Fröhlich's model and Feynman's solution of it, from the band masses, the Born charges and the vibrations at Γ", "program": "dft", "known_error": "In our tests on six simple semiconductors and halides, the electrons' coupling lay within 20% of the value that follows from measurements in five (listed by Devreese, arXiv:cond-mat/0004497) and was half of it in CuCl (whose measured phonon we took from memory), and holes, edges of d or f bands and compounds of Pb, Bi or Po weren't tested."}, "notes": ["Spin–orbit coupling is left out. Where an edge is made of the levels of In or As, other than s levels, it can change that carrier's mass severalfold, and the other values change with the mass.", "Masses are in electron masses, at the polar phonons' energy from each band edge, and α is the Fröhlich coupling. The model leaves out short-range forces, which can trap a carrier whatever its α.", "The remaining notes are on the crystal's structure and ground state.", "The gap of an oxide of Zn, Cd, In or tetravalent Sn in r²SCAN is often half the real one."], "caution": "Some of these results are doubtful; see the notes after them.", "values": {"electron_frohlich_coupling": 0.556, "electron_polaron_binding_meV": 19, "electron_polaron_mass_m_e": 0.16, "hole_frohlich_coupling": 1.09, "hole_polaron_binding_meV": 38, "hole_polaron_mass_m_e": 0.69, "mean_longitudinal_polar_phonon_meV": 35}, "structure": {"cell": {"a": 4.184, "c": 12.24}, "sites": [["Sr", "2b", "1/3", "2/3", 0], ["In", "2a", 0, 0, 0.224], ["As", "2b", "1/3", "2/3", 0.3059], ["O", "2a", 0, 0, 0.0539]], "relaxed_in": "r²SCAN", "starting_structure": "a guess, made by putting other elements into another crystal's structure, and relaxing or resizing it with learned potentials"}, "ground_state": {"method": "r²SCAN", "program": "dft", "energy_above_hull_meV_per_atom": 1, "magnetic_order": "none"}, "notes_on_the_results": {"notes": ["ε∞ is 6.94 and ε₀ is 13.0, and 1/ε∞ − 1/ε₀, as a mean over directions, is 0.0692. The longitudinal polar modes that screen most lie between 17 and 66 meV. One mean stands for them only roughly.", "Electrons, at Γ: the conductivity mass is 0.14, and α uses ⟨√m⟩² = 0.15. Summed over the polar modes, α is 0.56, and with a mean phonon of 35 meV the length √(ħ/2mω) is 27.4 Å. The polaron is bound by 19.5 meV, and its mass is 0.16.", "Holes, at Γ: the conductivity mass is 0.55, and α uses ⟨√m⟩² = 0.52, over 2 bands. Summed over the polar modes, α is 1.09, and with a mean phonon of 35 meV the length √(ħ/2mω) is 14.5 Å. The polaron is bound by 38.3 meV, and its mass is 0.69. With the band's anisotropy, the coupling adds to the polaron's mass, to first order, as α = 1.28 would in a round band. By direction and band, the masses run from about 0.094 to 3.2 or more, so one mass stands for them only roughly.", "Each band within 0.12 eV of an edge is calculated out to 0.4 Å⁻¹ from it, and interpolated smoothly between the calculated directions. The conductivity mass is from the carriers' mean squared speed in those bands, by Boltzmann's weights. Their kT is set to two fifths of the phonons' energy, so that a parabolic band's current would be carried at that energy.", "For the coupling and the range of masses, a band is taken as a parabola in each direction, which understates α and the polaron's mass where it flattens further out. Where it doesn't reach the phonons' energy, the parabola is fitted where it comes nearest to that, and is rough. In the coupling, a split-off band counts by its Boltzmann factor at 300 K, or is left out if it's over 0.04 eV away and flat in some direction. A polaron's mass is the conductivity mass times the factor that Feynman's whole solution gives for the ellipsoid that best fits its band.", "With so narrow a calculated gap, ε∞ and a light band's mass can be far off, and the polarons' values with them."]}, "run_times": {"this_property": ["r²SCAN DFPT Γ-point phonons, permittivity and Born charges with their ground state (8 atoms, 192 k-points, 845-point k-mesh for the density and further k-points of its own for the field's response): 1.7 min on 16 vCPUs (Intel Xeon).", "r²SCAN single point with band energies (8 atoms, 72 k-points, bands at 42 k-points): 13 s on 4 vCPUs (AMD EPYC).", "r²SCAN single point with band energies (8 atoms, 72 k-points, bands at 169 k-points): 55 s on 4 vCPUs (Intel Xeon).", "Together these used 32 vCPU-minutes."]}}